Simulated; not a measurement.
{"formula": "LiGdF4", "space_group": "I4_1/a", "property": "relaxed structure and ground state", "method": {"name": "vdW-DF3-opt2", "program": "VASP 6.6.1", "in_general": "The crystal is relaxed with density functional theory in VASP, a plane-wave PAW code, using vdW-DF3-opt2, a nonlocal van der Waals functional, with spin. DFT starts from a learned potential's guess (PET-MAD or PET-OMat) where that lies near the starting structure, and from the starting structure too where the guess goes far. A few collinear magnetic orders are tried wherever a moment survives, and the relaxation keeps the starting symmetry unless such an order lowers it. All this is at 0 K, for perfectly ordered crystals, without zero-point energy, spin–orbit coupling or a Hubbard U. VASP gives the energies, forces and stresses, and our own optimiser moves the atoms and the cell, with the stress corrected for the finite cutoff."}, "caution": "Some of these results are doubtful; see the notes after them.", "structure": {"origin_choice": 2, "cell": {"a": 5.218, "c": 10.971}, "sites": [["Li", "4a", 0, 0.25, 0.125], ["Gd", "4b", 0, 0.25, 0.625], ["F", "16f", 0.161, 0.028, 0.7945]], "relaxed_in": "vdW-DF3-opt2", "starting_structure": "a calculated one, made by putting other elements into a structure from the Materials Project or the Crystallography Open Database and relaxing it with the learned potential PET-OMat", "before_relaxation": {"space_group": "I4_1/a", "origin_choice": 2, "cell": {"a": 5.285, "c": 11.048}, "sites": [["Li", "4a", 0, 0.25, 0.125], ["Gd", "4b", 0, 0.25, 0.625], ["F", "16f", 0.1624, 0.0298, 0.7948]]}}, "values": {"volume_Å3_per_atom": 12.44, "density_g_per_cm3": 5.34, "formation_energy_eV_per_atom": -3.873, "band_gap_eV": 4.71, "least_direct_gap_eV": 5.06, "magnetic_order": "ferromagnetic", "net_spin_moment_μB_per_formula_unit": 7.0, "largest_atomic_spin_moment_μB": 6.83}, "notes_on_the_results": {"notes": ["Relaxed LiGdF₄: space group I4_1/a, 12 atoms in the primitive cell, 12.44 Å³ per atom, 5.34 g/cm³", "Neighbours: Li has 4 F at 1.89 Å [LiF₄ tetrahedron, angles 103 to 124°]. Gd has 8 F (4 at 2.29 and 4 at 2.35 Å) [GdF₈ triangular dodecahedron]. F has 1 Li at 1.89 Å and 2 Gd at 2.29 and 2.35 Å. The shortest Li–Gd distance is 3.69 Å, Li–Li 3.79 Å and Gd–Gd 3.79 Å.", "Formation energy: −3.873 eV per atom, from bcc Li (space group Im-3m), hcp Gd (space group P6_3/mmc, antiferromagnetic in vdW-DF3-opt2, unlike the real metal) and F₂ molecules.", "Magnetism: undecided, since the lowest states are too close to rank with confidence. One has opposed spins and no net moment, and the results here are for another, which is ferromagnetic, with a net moment of 7.00 μB per formula unit (μ₀M = 1.093 T). The moments within atomic spheres, whose radii are about 0.4 of each atom's shortest bond and so grow with it, are Gd 6.83 μB.", "No state is clearly lower than this one, of those found from six collinear starts. On the structure relaxed from parallel spins, rougher runs with fewer k-points give the states these energies in meV per Gd, by the share of Gd–Gd pairs that are opposed: half at 3.79 Å and all at 5.22 Å, −7.6; 3/4 at 3.79 Å and half at 5.22 Å, −4.4; 1/4 at 3.79 Å and half at 5.22 Å, −4.0; all at 3.79 Å and none at 5.22 Å, −0.7; parallel, 0. With the full k-points, and relaxed only where that promised a gain, the best other state lies 0.5 meV per Gd lower. That is within these runs' error, and here parallel spins are shown. The list leaves out further states, from −0.5 up.", "Band gap (vdW-DF3-opt2): 4.71 eV, from the top of the valence bands at a point near k = (0.22, 0.22, 0.93) in the majority spin to the bottom of the conduction bands at a point near k = (0.44, 0.17, 0) in the other. The least direct gap within one spin is 5.06 eV, at the zone-boundary point k = (0, 0, 1). Here k is in the reciprocal axes of the conventional cell."]}, "run_times": {"this_calculation": ["VASP, vdW-DF3-opt2 single point, 5 runs (12 atoms, spin-polarised): from 51 s (32 k-points, light settings) to 1.7 min (128 k-points) on 16 vCPUs, summing to 5.5 min.", "VASP, vdW-DF3-opt2 single point, 6 runs (24 atoms, spin-polarised): from 80 s (16 k-points, light settings) to 8.2 min (64 k-points) on 32 vCPUs, summing to 29 min.", "The learned potential PET-OMat, finite-difference Hessian to precondition DFT's relaxation (12 atoms): 10 s on 4 vCPUs (AMD EPYC).", "VASP, vdW-DF3-opt2 relaxation (12 atoms, 32 k-points, spin-polarised, 3 steps): 2.8 min on 16 vCPUs (Intel Xeon).", "VASP, vdW-DF3-opt2 single point with band energies (12 atoms, 128 k-points, bands at 110 k-points, spin-polarised): 5.1 min on 16 vCPUs (AMD EPYC).", "Together these used 19 vCPU-hours."]}}